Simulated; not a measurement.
{"material": "amorphous Al₀.₈Hf₀.₂O₁.₁₆N₀.₂₉ on GaN", "family": "amorphous insulators on GaN and silicon carbide", "design": {"channel": "GaN", "host": "Al", "guest": "Hf", "share": 0.2, "nitrogen": 0.2}, "what": "one cell of amorphous Al₀.₈Hf₀.₂O₁.₁₆N₀.₂₉", "formula": "Al40Hf10N14O59", "method": "Quenched from the melt with the learned potential PET-MAD, which also gave the vibrations, and relaxed with its cell in r²SCAN (our DFT code). The gap with vibrations is from one snapshot, so its difference from the gap at rest is noisy. A gap is at Γ. It passes over one filled level for every 20 anions, and up to as many empty ones that are spread over fewer than ten atoms. The optical permittivity is from r²SCAN in VASP.", "check_against_measurements": {"summary": "Barriers for holes were compared with 18 photoemission values from three groups, mostly of simple oxides on GaN. A change of insulator within one group's values was 0.63 eV off, against 1.03 eV for predicting no change, but among the metal oxides alone it was hardly better than predicting no change. Barriers for electrons failed the same check (1.6 eV off, no better than no change), and oxynitrides, the interface's own dipole and the other properties are unchecked.", "properties": {"barrier for holes": {"bar": "missed, with an error in a change of 0.63 eV, where 0.5 was allowed and predicting no change gives 1.03", "least_change_taken_as_resolved": "0.65 eV"}}, "failed": {"barrier for electrons": "an error in a change of 1.63 eV, against a bar of 0.50 and 1.60 for predicting no change"}}, "known_limit": "Against 12 measured cases on GaN and SiC, ten of this method's conduction edges were within about 0.8 eV, as often high as low. MgO's was about 3 eV too low, and that of an oxide of Al and Ti 1.5 eV too high. So a change in the barrier for electrons between insulators was no better than predicting none.", "caveats": ["By our own rule, a cell is partly crystallised if its cations' strongest Bragg peak is over half a perfect crystal's. Glassy ones have 0.15 to 0.4 of it, and some lie between.", "The hybrid's gaps of these glasses can miss those of real films by about 2 eV either way. Silica's is 9.9 eV against a measured 8.9 (Afanas'ev and Stesmans, 2000), and MgO's barriers on GaN are 2.3 eV for holes and 0.1 for electrons, against a measured 1.2 and 2.8 (Supardan and colleagues, 2019)."], "quench_ps": 13.8, "partly_crystallised": false, "gap_ev": {"r2scan": 3.785, "hse06": 4.819, "dielectric_dependent_pbe0": 5.964, "dielectric_dependent_pbe0_with_vibrations": 5.673}, "cations": {"Al": {"anions_around": 4.35, "median_bond_angstrom": 1.833}, "Hf": {"anions_around": 6.5, "median_bond_angstrom": 2.15}}, "largest_force_left_ev_angstrom": 0.028, "structure_from_learned_potential": {"lattice_angstrom": [[11.28, 0.0, 0.0], [0.0, 11.28, 0.0], [0.0, 0.0, 11.28]], "sites_fractional": [["O", 0.3822, 0.656, 0.9861], ["O", 0.9127, 0.9045, 0.5966], ["Hf", 0.3679, 0.96, 0.8054], ["N", 0.069, 0.3476, 0.209], ["Al", 0.0176, 0.3761, 0.3775], ["O", 0.9886, 0.9735, 0.9423], ["O", 0.3945, 0.0348, 0.3064], ["Al", 0.5302, 0.1961, 0.8774], ["Al", 0.0783, 0.2446, 0.6401], ["O", 0.7932, 0.6673, 0.4818], ["O", 0.5288, 0.3273, 0.4641], ["O", 0.7792, 0.7437, 0.2694], ["Al", 0.0637, 0.967, 0.6571], ["Al", 0.7717, 0.4899, 0.5086], ["O", 0.3426, 0.6052, 0.1976], ["Al", 0.1659, 0.7223, 0.7404], ["O", 0.1647, 0.9808, 0.7828], ["Hf", 0.9078, 0.5982, 0.8512], ["O", 0.1564, 0.575, 0.6731], ["Al", 0.8921, 0.067, 0.0147], ["O", 0.4636, 0.8639, 0.4209], ["O", 0.8774, 0.986, 0.3634], ["O", 0.7765, 0.3398, 0.5685], ["Al", 0.8305, 0.3368, 0.9735], ["O", 0.5163, 0.4749, 0.9063], ["O", 0.0835, 0.0738, 0.3335], ["Al", 0.6649, 0.1892, 0.12], ["O", 0.613, 0.5363, 0.1489], ["N", 0.3726, 0.3982, 0.6217], ["N", 0.5433, 0.639, 0.3828], ["O", 0.9251, 0.2122, 0.9634], ["Al", 0.2492, 0.5913, 0.3214], ["Al", 0.955, 0.1141, 0.4312], ["O", 0.2328, 0.9424, 0.4521], ["O", 0.6777, 0.8748, 0.4876], ["O", 0.7124, 0.4327, 0.3699], ["Al", 0.3302, 0.8929, 0.3352], ["Al", 0.8937, 0.7474, 0.5982], ["O", 0.5061, 0.0594, 0.1049], ["N", 0.068, 0.1027, 0.5623], ["Al", 0.622, 0.4272, 0.794], ["O", 0.9549, 0.2462, 0.7377], ["Al", 0.2802, 0.5538, 0.0472], ["Hf", 0.6924, 0.2379, 0.4415], ["N", 0.7329, 0.0638, 0.0377], ["O", 0.9068, 0.6719, 0.0165], ["Al", 0.0335, 0.5178, 0.5783], ["O", 0.9647, 0.8368, 0.1437], ["Al", 0.805, 0.9644, 0.4984], ["O", 0.6989, 0.7935, 0.0224], ["Al", 0.5371, 0.9533, 0.5238], ["O", 0.3498, 0.1264, 0.7372], ["Al", 0.2658, 0.3658, 0.4932], ["Al", 0.2569, 0.193, 0.8756], ["O", 0.3216, 0.4767, 0.4005], ["O", 0.4259, 0.8847, 0.9559], ["O", 0.8858, 0.5388, 0.2128], ["N", 0.8329, 0.7075, 0.7326], ["O", 0.0615, 0.7008, 0.8553], ["Al", 0.0388, 0.2925, 0.8845], ["Al", 0.0567, 0.7369, 0.0204], ["O", 0.0929, 0.5616, 0.3086], ["O", 0.9579, 0.4286, 0.9337], ["O", 0.5779, 0.2713, 0.0133], ["O", 0.8063, 0.117, 0.5175], ["Al", 0.9909, 0.9547, 0.2572], ["Hf", 0.2515, 0.4437, 0.7506], ["O", 0.2701, 0.0539, 0.9681], ["N", 0.7902, 0.3186, 0.1323], ["N", 0.1039, 0.3709, 0.5232], ["Hf", 0.4428, 0.2207, 0.614], ["Hf", 0.9361, 0.6619, 0.3497], ["O", 0.1259, 0.6001, 0.0823], ["Al", 0.8455, 0.345, 0.706], ["Al", 0.1907, 0.0905, 0.4486], ["Al", 0.6771, 0.739, 0.3936], ["N", 0.5642, 0.7232, 0.808], ["O", 0.0131, 0.6706, 0.5227], ["O", 0.6184, 0.2065, 0.2739], ["O", 0.466, 0.9017, 0.6571], ["Hf", 0.5995, 0.9498, 0.0029], ["O", 0.3296, 0.4063, 0.0982], ["O", 0.4223, 0.6535, 0.5915], ["Al", 0.6869, 0.6483, 0.7401], ["Al", 0.2115, 0.2974, 0.1282], ["O", 0.9506, 0.0873, 0.1608], ["Al", 0.4466, 0.7487, 0.7098], ["Al", 0.5028, 0.6275, 0.2228], ["O", 0.3891, 0.2635, 0.9106], ["N", 0.5505, 0.1135, 0.5029], ["O", 0.7204, 0.5607, 0.8778], ["Hf", 0.5008, 0.4962, 0.524], ["O", 0.9245, 0.489, 0.4472], ["N", 0.3052, 0.2096, 0.4656], ["O", 0.5586, 0.2809, 0.747], ["O", 0.9133, 0.2512, 0.3576], ["N", 0.2712, 0.7325, 0.3921], ["O", 0.1864, 0.8259, 0.0045], ["O", 0.5061, 0.7567, 0.1332], ["O", 0.1249, 0.8243, 0.6247], ["Al", 0.823, 0.7669, 0.1125], ["Al", 0.74, 0.4566, 0.2142], ["Al", 0.3534, 0.0463, 0.1335], ["Al", 0.1469, 0.8051, 0.4674], ["N", 0.6431, 0.5187, 0.6397], ["O", 0.9252, 0.4832, 0.6909], ["O", 0.307, 0.8965, 0.1766], ["O", 0.1548, 0.252, 0.9905], ["N", 0.1675, 0.2868, 0.7706], ["O", 0.0326, 0.8175, 0.357], ["O", 0.7543, 0.3444, 0.8338], ["Al", 0.9342, 0.2416, 0.1924], ["Al", 0.0336, 0.503, 0.1643], ["O", 0.2457, 0.4954, 0.907], ["O", 0.3127, 0.1938, 0.186], ["Al", 0.139, 0.9604, 0.9375], ["Al", 0.4181, 0.7207, 0.4524], ["Al", 0.4515, 0.3704, 0.0039], ["Al", 0.354, 0.794, 0.0624], ["Hf", 0.5687, 0.652, 0.9707], ["Hf", 0.4396, 0.1912, 0.337], ["O", 0.3072, 0.7806, 0.7708], ["O", 0.5391, 0.0441, 0.8546]]}, "structure_after_r2scan": {"lattice_angstrom": [[11.174, -0.059, 0.053], [-0.059, 11.523, -0.011], [0.053, -0.011, 11.112]], "sites_fractional": [["O", 0.3751, 0.6563, 0.9825], ["O", 0.9234, 0.9151, 0.584], ["Hf", 0.3752, 0.9624, 0.8052], ["N", 0.0693, 0.3518, 0.198], ["Al", 0.029, 0.3947, 0.3682], ["O", 0.9867, 0.9887, 0.9258], ["O", 0.3262, 0.0302, 0.3429], ["Al", 0.5283, 0.1973, 0.8767], ["Al", 0.0811, 0.2512, 0.631], ["O", 0.7844, 0.6482, 0.4664], ["O", 0.5458, 0.3271, 0.483], ["O", 0.7825, 0.7444, 0.2629], ["Al", 0.0955, 0.9729, 0.6303], ["Al", 0.77, 0.491, 0.5057], ["O", 0.3401, 0.6035, 0.1987], ["Al", 0.1706, 0.7137, 0.7547], ["O", 0.1811, 0.9884, 0.7708], ["Hf", 0.9022, 0.5988, 0.8538], ["O", 0.1631, 0.5777, 0.6732], ["Al", 0.8896, 0.0713, 0.0114], ["O", 0.453, 0.8652, 0.4167], ["O", 0.8761, 0.9899, 0.3538], ["O", 0.782, 0.3429, 0.5679], ["Al", 0.8308, 0.339, 0.9766], ["O", 0.517, 0.4743, 0.9067], ["O", 0.0885, 0.0602, 0.3265], ["Al", 0.6726, 0.1993, 0.1236], ["O", 0.6115, 0.5357, 0.1471], ["N", 0.3779, 0.3998, 0.6237], ["N", 0.5413, 0.6429, 0.3798], ["O", 0.918, 0.2155, 0.957], ["Al", 0.2466, 0.5885, 0.3258], ["Al", 0.9601, 0.1152, 0.4258], ["O", 0.1951, 0.9325, 0.5005], ["O", 0.6777, 0.8722, 0.4803], ["O", 0.7095, 0.4299, 0.3681], ["Al", 0.3149, 0.8802, 0.3356], ["Al", 0.94, 0.7722, 0.6308], ["O", 0.4893, 0.0431, 0.151], ["N", 0.0743, 0.1159, 0.5519], ["Al", 0.6207, 0.4281, 0.7898], ["O", 0.9576, 0.2539, 0.7352], ["Al", 0.2771, 0.5517, 0.051], ["Hf", 0.7003, 0.241, 0.4397], ["N", 0.7283, 0.0672, 0.0493], ["O", 0.9039, 0.6709, 0.0247], ["Al", 0.0373, 0.5212, 0.578], ["O", 0.9656, 0.8491, 0.1289], ["Al", 0.8069, 0.9631, 0.4914], ["O", 0.6972, 0.8047, 0.022], ["Al", 0.5378, 0.9497, 0.5171], ["O", 0.3649, 0.1281, 0.7407], ["Al", 0.2729, 0.369, 0.4898], ["Al", 0.2608, 0.19, 0.8696], ["O", 0.3332, 0.4848, 0.4051], ["O", 0.426, 0.8863, 0.96], ["O", 0.8864, 0.5297, 0.2117], ["N", 0.8398, 0.7087, 0.7313], ["O", 0.062, 0.6888, 0.8657], ["Al", 0.0419, 0.2808, 0.8794], ["Al", 0.0562, 0.736, 0.0261], ["O", 0.0952, 0.5474, 0.3304], ["O", 0.9631, 0.4342, 0.9636], ["O", 0.575, 0.268, 0.0183], ["O", 0.8035, 0.1145, 0.5127], ["Al", 0.9911, 0.9542, 0.2509], ["Hf", 0.2497, 0.4417, 0.7492], ["O", 0.2691, 0.0509, 0.9659], ["N", 0.7915, 0.32, 0.1355], ["N", 0.1111, 0.379, 0.5234], ["Hf", 0.4467, 0.2247, 0.6075], ["Hf", 0.9332, 0.6511, 0.3489], ["O", 0.1222, 0.6012, 0.0902], ["Al", 0.8503, 0.3521, 0.7053], ["Al", 0.2017, 0.0849, 0.4366], ["Al", 0.6806, 0.7347, 0.3895], ["N", 0.5663, 0.7234, 0.8039], ["O", 0.0148, 0.6732, 0.522], ["O", 0.6171, 0.2095, 0.274], ["O", 0.4733, 0.9022, 0.6572], ["Hf", 0.5928, 0.9532, 0.0288], ["O", 0.3286, 0.4048, 0.1001], ["O", 0.4253, 0.6547, 0.5914], ["Al", 0.6904, 0.6514, 0.7343], ["Al", 0.2116, 0.2935, 0.125], ["O", 0.954, 0.0941, 0.1552], ["Al", 0.4477, 0.7512, 0.7079], ["Al", 0.5012, 0.6268, 0.2204], ["O", 0.3884, 0.2658, 0.9119], ["N", 0.5432, 0.1065, 0.4895], ["O", 0.7197, 0.572, 0.8811], ["Hf", 0.5031, 0.4963, 0.5199], ["O", 0.9252, 0.4878, 0.4544], ["N", 0.3139, 0.2182, 0.4594], ["O", 0.5659, 0.2804, 0.7476], ["O", 0.9214, 0.2543, 0.3575], ["N", 0.264, 0.7327, 0.3959], ["O", 0.1822, 0.8298, 0.9955], ["O", 0.5027, 0.7553, 0.1312], ["O", 0.0962, 0.8104, 0.656], ["Al", 0.8229, 0.7755, 0.1093], ["Al", 0.7378, 0.4575, 0.2133], ["Al", 0.3324, 0.0403, 0.1222], ["Al", 0.1295, 0.7897, 0.4724], ["N", 0.6465, 0.5189, 0.641], ["O", 0.9369, 0.4846, 0.7028], ["O", 0.3005, 0.8916, 0.1763], ["O", 0.1546, 0.2431, 0.9863], ["N", 0.1729, 0.283, 0.765], ["O", 0.0282, 0.8085, 0.3478], ["O", 0.7602, 0.3608, 0.8367], ["Al", 0.9389, 0.2433, 0.1933], ["Al", 0.0126, 0.4869, 0.1167], ["O", 0.2403, 0.4918, 0.9093], ["O", 0.3068, 0.184, 0.1795], ["Al", 0.1352, 0.9607, 0.924], ["Al", 0.4169, 0.7205, 0.4515], ["Al", 0.4525, 0.3705, 0.006], ["Al", 0.3493, 0.7919, 0.0589], ["Hf", 0.567, 0.6557, 0.9666], ["Hf", 0.4433, 0.1587, 0.3316], ["O", 0.3081, 0.7848, 0.7692], ["O", 0.5372, 0.0475, 0.8752]]}, "run_times": ["r²SCAN and HSE06 on the channel's crystal in our DFT code (4 atoms): 11 s on 16 vCPUs (Intel Xeon).", "melt, quench and vibrations of the glass with PET-MAD, 6 runs (123 atoms): 2,396 to 3,025 s each on 4 vCPUs (AMD EPYC).", "r²SCAN relaxation of the glass in our DFT code, 6 runs (123 atoms): 190 to 722 s each on 16 vCPUs (Intel Xeon).", "levels of the glass in our DFT code, once with HSE06 and twice with dielectric-dependent PBE0, 6 runs (123 atoms): 408 to 781 s each on 16 vCPUs (Intel Xeon).", "melt and quench of the insulator on the channel with PET-MAD, 10 runs (299 atoms): 729 to 2,832 s each on 16 vCPUs (AMD EPYC, Intel Xeon).", "r²SCAN relaxation of the stack in our DFT code, 10 runs (389 atoms): 439 to 1,139 s each on 16 vCPUs (AMD EPYC, Intel Xeon)."]}